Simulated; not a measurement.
{"formula": "MgIrIn2", "space_group": "Cmcm", "property": "relaxed structure and formation energy", "method": {"name": "r²SCAN", "program": "our DFT code", "known_error": "On alloys and other crystals with few anions or none in our tests, it missed measured formation enthalpies by 0.05 eV per atom and volumes by 1.5% on average. Its competing phases and elements may have used one too. Put on one zero, their energies agreed within 0.13 meV per atom in nine of ten, but about one magnetic run in fifty ended in another state."}, "notes": ["A learned potential took the relaxation's first steps, and DFT finished it. No distortion of lower symmetry was looked for, except any that an order of spins or orbitals brings, so the crystal may be unstable against one.", "The values with spin–orbit coupling rest on a further run, with no atom moved. All the others leave it out. In our tests on six compounds, our DFT code and VASP differed by 0.01 eV per atom on average in the coupling's effect on the formation energy.", "The hull is built from a list of measured and predicted phases of these elements, in the same method. Most of those were relaxed by a learned potential and then loosely by DFT, which in a few left the potential's cell as it was.", "In our tests the cohesive energies of 22 transition metals missed by 0.4 eV per atom on average, and a compound carries its elements' errors in proportion.", "The states at the Fermi level are averaged over about 0.1 eV.", "The formation energy is relative to hcp Mg, fcc Ir and tetragonal In."], "values": {"formation_energy_eV_per_atom": -0.32, "energy_above_hull_meV_per_atom": 17, "cohesive_energy_eV_per_atom": 3.73, "band_gap_eV": 0.0, "states_at_fermi_level_per_eV_per_atom": 0.34, "unenhanced_sommerfeld_coefficient_mJ_per_K2_per_mol_of_atoms": 0.8, "density_g_per_cm3": 9.14, "volume_Å3_per_atom": 20.26, "magnetic_order": "none", "formation_energy_with_spin_orbit_eV_per_atom": -0.31, "band_gap_with_spin_orbit_eV": 0.0, "states_at_fermi_level_with_spin_orbit_per_eV_per_atom": 0.36, "dimensions_of_bonding": 3, "is_polar": false, "nearest_neighbours_Å": {"Ir–In": 2.73, "Mg–Ir": 2.83}, "neighbours": {"Mg": "3 Ir (1 at 2.83 and 2 at 2.85 Å) and 10 In (4 at 3.24, 4 at 3.33 and 2 at 3.34 Å)", "Ir": "6 In (4 at 2.73 and 2 at 2.81 Å) and 3 Mg (1 at 2.83 and 2 at 2.85 Å)", "In": "3 Ir (2 at 2.73 and 1 at 2.81 Å), 4 In (1 at 2.92, 2 at 3.02 and 1 at 3.30 Å) and 5 Mg (2 at 3.24, 2 at 3.33 and 1 at 3.34 Å)"}, "shortest_distances_of_other_pairs_Å": {"Mg–Mg": 3.99, "Ir–Ir": 3.99}, "lowest_mixture_of_other_formulas": [{"formula": "MgIrIn", "space_group": "P4_2/mmc", "share_of_atoms": 0.5, "formation_energy_eV_per_atom": -0.412, "structure_is_by_analogy": true}, {"formula": "MgIrIn4", "space_group": "I4/mcm", "share_of_atoms": 0.5, "formation_energy_eV_per_atom": -0.254, "structure_is_from": "OQMD"}], "energy_above_that_mixture_meV_per_atom": 12}, "structure": {"cell": {"a": 3.986, "b": 9.728, "c": 8.362}, "sites": [["Mg", "4c", 0, 0.0583, 0.25], ["Ir", "4c", 0, 0.7671, 0.25], ["In", "8f", 0, 0.3571, 0.0528]], "relaxed_in": "r²SCAN", "before_relaxation": {"source": "a calculated one from the Alexandria database", "space_group": "Cmcm", "cell": {"a": 4, "b": 9.796, "c": 8.471}, "sites": [["Mg", "4c", 0, 0.0578, 0.25], ["Ir", "4c", 0, 0.7654, 0.25], ["In", "8f", 0, 0.3573, 0.0534]]}}, "notes_on_the_results": {"notes": ["The crystal lies 17 meV per atom above another structure of this formula, one built by analogy with a form of MgRhIn₂, in space group Pnma. That structure has a formation energy of −0.338 eV per atom and 20.3 Å³ per atom, and is listed with 32 atoms in its primitive cell. On its own mesh of k-points, that structure's gap is zero in r²SCAN.", "The relaxed crystal is itself among the listed phases, one built by analogy with a form of SrIrIn₂.", "No moments survive from a start with parallel spins."]}, "run_times": {"relaxation_and_ground_state": ["The learned potential PET-MAD, first guess at the structure, which DFT may not use (8 atoms): 20 s on 4 vCPUs (Intel Xeon).", "Our DFT code, r²SCAN single point, 4 runs (8 atoms): from 11 s (240 k-points, light settings) to 26 s (576 k-points) on 4 vCPUs (AMD EPYC), summing to 63 s.", "Our DFT code, r²SCAN relaxation, 2 runs (8 atoms, 6 steps): 9 s (240 k-points) and 15 s (576 k-points) on 16 vCPUs (AMD EPYC).", "Our DFT code, r²SCAN single point with band energies (8 atoms, 320 k-points, bands at 238 k-points): 12 s on 16 vCPUs (AMD EPYC).", "Our DFT code, r²SCAN single point with density of states (8 atoms, 108 k-points, 864-point k-mesh for the density of states): 25 s on 4 vCPUs (AMD EPYC).", "Our DFT code, r²SCAN+SOC single point with density of states (8 atoms, 108 k-points, 864-point k-mesh for the density of states): 23 s on 16 vCPUs (AMD EPYC).", "Together these used 23 vCPU-minutes."]}}